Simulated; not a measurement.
{"formula": "Ti2TaFe3", "space_group": "P4/mmm", "property": "altermagnetism and spin splitting", "method": {"name": "r²SCAN", "program": "dft", "known_error": "Its classing of a given order agreed with a second analysis for all 137 antiferromagnets in our tests, so it is as sure as the calculated order and structure."}, "notes": ["In the calculated order, spins are parallel out to 2.96 Å, and opposed in all of the Fe2–Fe2 pairs at 2.98 Å and in none of the Fe1–Fe1 pairs at 3.02 Å. An element's sites are numbered as they come in the structure. The real crystal's pattern can be another.", "The values leave out spin–orbit coupling.", "The remaining notes are on the crystal's structure and ground state.", "r²SCAN puts the magnetic metals Cr, Fe and Co too low in energy beside many of their compounds, so one that has been made can seem unstable, most of all where that element is among its competing phases.", "r²SCAN can give a metal moments that are too large, or that the real one lacks, and can choose the wrong order."], "caution": "The crystal's structure or ground state is in some doubt; see the notes after the results.", "values": {"is_altermagnet": false, "largest_spin_moment_within_a_sphere_μB": 1.33}, "structure": {"cell": {"a": 3.02, "c": 8.897}, "sites": [["Ti", "2g", 0, 0, 0.3373], ["Ta", "1a", 0, 0, 0], ["Fe", "1d", 0.5, 0.5, 0.5], ["Fe", "2h", 0.5, 0.5, 0.1673]], "relaxed_in": "r²SCAN", "starting_structure": "a calculated one from the Alexandria database"}, "ground_state": {"method": "r²SCAN", "program": "dft", "energy_above_hull_meV_per_atom": 31, "magnetic_order": "antiferromagnetic", "kind_of_order_is_decided_in_this_method": false}, "notes_on_the_results": {"notes": ["It isn't an altermagnet, since a translation takes one spin's atoms to the other's, which makes the two spins' bands the same at every k-point. None of the orders that were searched is one.", "The remaining notes are on the crystal's structure and ground state.", "The magnetic order is undecided, since the lowest states are too close to rank with confidence."]}}